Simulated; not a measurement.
{"formula": "CaNiPd3O8", "space_group": "R-3m", "property": "magnetic ground state among collinear orders", "method": {"name": "r²SCAN+U (U = 2.4 eV on Ni)", "program": "dft", "known_error": "On oxides and halides with a U in our tests, it told rightly whether a magnet has a net moment or is an antiferromagnet in 158 of 184, missed measured ordered moments by 0.3 μB on average, and gave an order to 10 of 11 that really have none. Its competing phases and elements may have used one too. Put on one zero, their energies agreed within 0.13 meV per atom in nine of ten, but about one magnetic run in fifty ended in another state."}, "notes": ["The moments are spins alone, and a site's is that within a sphere whose radius is about 0.4 of its atom's shortest bond.", "A label such as O2 counts that element's sites, in the structure's order.", "In our tests on oxides of divalent Mn or Ni, the gap in r²SCAN with a U was mostly too narrow, by up to 1.8 eV."], "caution": "Some of these results are doubtful; see the notes after them.", "structure": {"cell": {"a": 6.049, "c": 16.507}, "sites": [["Ca", "3a", 0, 0, 0], ["Ni", "3b", 0, 0, 0.5], ["Pd", "9d", 0.5, 0, 0.5], ["O", "6c", 0, 0, 0.227], ["O", "18h", 0.1605, 0.8395, 0.1032]], "relaxed_in": "r²SCAN+U (U = 2.4 eV on Ni)", "starting_structure": "a calculated one, made by putting other elements into a structure from the Materials Project or the Crystallography Open Database and relaxing it with the learned potential PET-OMat"}, "values": {"magnetic_order": "antiferromagnetic", "kind_of_order_is_decided_in_this_method": true, "net_moment_μB_per_formula_unit": 0.0, "site_moments_μB": {"Ni": [1.72, -1.72], "O2": [0.05, -0.05]}, "list_of_orders": [{"order": "the ground state's order (spins opposed in 2/3 of the Ni–Ni pairs at 6.05 Å and 1/3 at 6.52 Å)", "energy_meV_per_magnetic_atom": -1.9}, {"order": "spins opposed in 2/3 of the Ni–Ni pairs at 6.05 Å and 2/3 at 6.52 Å", "energy_meV_per_magnetic_atom": -1.5}, {"order": "spins opposed in none of the Ni–Ni pairs at 6.05 Å and all at 6.52 Å", "energy_meV_per_magnetic_atom": -0.4}, {"order": "parallel spins", "energy_meV_per_magnetic_atom": 0}]}, "ground_state": {"method": "r²SCAN+U", "program": "dft", "energy_above_hull_meV_per_atom": 1}, "notes_on_the_results": {"notes": ["By their coarse meshes of k-points, the list's energies can be several meV off.", "Spins are opposed in 2/3 of the Ni–Ni pairs at 6.05 Å and in 1/3 at 6.52 Å. The spins form alternating (101) layers, 5.0 Å apart. With its spins parallel, the net moment is 2.00 μB per formula unit, which counts the spin outside the spheres too.", "This is the lowest state found from five collinear starts. The list's distances and energies, per Ni, are from rougher runs with fewer k-points, on the structure relaxed from parallel spins. With the full k-points, and relaxed only where that promised a gain, this state lies 1.9 meV per Ni below parallel spins. Relaxing this order promised next to no gain, so its structure is the one to which the parallel start relaxed. The list leaves out the state without moments, which lies at +2574."]}}